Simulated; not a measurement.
{"series": "Ions by the loss of Cl from InCl₃₋ₙIₙ, in the gas", "what_changes": "the number of Cl ligands that I replaces, n", "about": "These values are gathered from the members' own records, and the series may have further members that aren't given here. A pair of members is compared in the methods that have both. The methods disagree on it if two put it in opposite orders, each by more than any stated margin, and it's otherwise too close to tell if one is within that margin. Signs are counted likewise. A percentage is null where the mean size is within the margin. Agreement between methods doesn't show that they're right.", "quantities": [{"quantity": "the threshold at 0 K of dissociative attachment, with the electron on what is lost, in eV", "methods_and_checks": ["A threshold is the least energy that an electron has to bring for the parts at rest, with no barrier or resonance calculated, and a negative one means that the step gives out energy. Single points in PySCF, in a triple-zeta basis with diffuse functions (quadruple zeta for CCSD(T)), on ωB97X-D3(BJ) structures, with a shared spin–orbit shift and, unless the value is vertical, zero-point energy. A member may never have been made. Each ion has the lowest form that any start reached. Other isomers weren't searched for, and may lie lower. Thresholds of attachment aren't checked against measurements."], "members": [{"member": "e⁻ + InCl3 → InCl2 + Cl⁻", "ωB97M-V": 0.1, "PBE0-D3(BJ)": 0.07, "r²SCAN-D4": 0.03, "B2GP-PLYP-D3(BJ)": 0.08, "CCSD(T)": 0.15}, {"member": "e⁻ + InCl2I → InClI + Cl⁻", "ωB97M-V": 0.07, "PBE0-D3(BJ)": 0.04, "r²SCAN-D4": 0.0, "B2GP-PLYP-D3(BJ)": 0.04, "CCSD(T)": 0.11}, {"member": "e⁻ + InClI2 → InI2 + Cl⁻", "ωB97M-V": 0.05, "PBE0-D3(BJ)": 0.01, "r²SCAN-D4": -0.02, "B2GP-PLYP-D3(BJ)": 0.02, "CCSD(T)": 0.09}], "agreement": {"margin": 0.05, "all methods": {"on_each_member's_sign": {"agree": 0, "disagree": 0, "too_close_to_tell": 3}, "on_each_pair's_order": {"agree": 0, "disagree": 0, "too_close_to_tell": 3}}, "PBE0-D3(BJ) against ωB97M-V": {"on_each_member's_sign": {"agree": 1, "disagree": 0, "too_close_to_tell": 2}, "on_each_pair's_order": {"agree": 0, "disagree": 0, "too_close_to_tell": 3}, "mean_difference": -0.0333, "mean_absolute_difference_as_percent_of_the_mean_size": 45.5, "mean_absolute_difference_in_changes_between_members_as_percent_of_their_mean_size": null}, "r²SCAN-D4 against ωB97M-V": {"on_each_member's_sign": {"agree": 0, "disagree": 0, "too_close_to_tell": 3}, "on_each_pair's_order": {"agree": 0, "disagree": 0, "too_close_to_tell": 3}, "mean_difference": -0.07, "mean_absolute_difference_as_percent_of_the_mean_size": 95.5, "mean_absolute_difference_in_changes_between_members_as_percent_of_their_mean_size": null}, "B2GP-PLYP-D3(BJ) against ωB97M-V": {"on_each_member's_sign": {"agree": 1, "disagree": 0, "too_close_to_tell": 2}, "on_each_pair's_order": {"agree": 0, "disagree": 0, "too_close_to_tell": 3}, "mean_difference": -0.0267, "mean_absolute_difference_as_percent_of_the_mean_size": 36.4, "mean_absolute_difference_in_changes_between_members_as_percent_of_their_mean_size": null}, "CCSD(T) against ωB97M-V": {"on_each_member's_sign": {"agree": 2, "disagree": 0, "too_close_to_tell": 1}, "on_each_pair's_order": {"agree": 0, "disagree": 0, "too_close_to_tell": 3}, "mean_difference": 0.0433, "mean_absolute_difference_as_percent_of_the_mean_size": 59.1, "mean_absolute_difference_in_changes_between_members_as_percent_of_their_mean_size": null}}}, {"quantity": "the threshold at 0 K of dissociative ionisation, in eV", "methods_and_checks": ["A threshold is the least energy that an electron has to bring for the parts at rest, with no barrier or resonance calculated, and a negative one means that the step gives out energy. Single points in PySCF, in a triple-zeta basis with diffuse functions (quadruple zeta for CCSD(T)), on ωB97X-D3(BJ) structures, with a shared spin–orbit shift and, unless the value is vertical, zero-point energy. A member may never have been made. Each ion has the lowest form that any start reached. Other isomers weren't searched for, and may lie lower. The check that follows covers only the members that are marked as within it. On 16 measured thresholds of dissociative ionisation (of halomethanes, three hydrides and three carbonyls), ωB97M-V is off by a mean of 0.25 eV (2.1%), which passes the limit of 3% that was set beforehand, as do its trends."], "members": [{"member": "e⁻ + InCl3 → InCl2⁺ + Cl + 2 e⁻", "ωB97M-V": 11.78, "PBE0-D3(BJ)": 11.73, "r²SCAN-D4": 11.84, "B2GP-PLYP-D3(BJ)": 11.72, "CCSD(T)": 11.8}, {"member": "e⁻ + InCl2I → InClI⁺ + Cl + 2 e⁻", "ωB97M-V": 11.37, "PBE0-D3(BJ)": 11.3, "r²SCAN-D4": 11.4, "B2GP-PLYP-D3(BJ)": 11.25, "CCSD(T)": 11.35}, {"member": "e⁻ + InClI2 → InI2⁺ + Cl + 2 e⁻", "ωB97M-V": 11.03, "PBE0-D3(BJ)": 10.94, "r²SCAN-D4": 11.04, "B2GP-PLYP-D3(BJ)": 10.86, "CCSD(T)": 10.98}], "agreement": {"margin": 0.05, "all methods": {"on_each_member's_sign": {"agree": 3, "disagree": 0}, "on_each_pair's_order": {"agree": 3, "disagree": 0}}, "PBE0-D3(BJ) against ωB97M-V": {"on_each_member's_sign": {"agree": 3, "disagree": 0}, "on_each_pair's_order": {"agree": 3, "disagree": 0}, "mean_difference": -0.07, "mean_absolute_difference_as_percent_of_the_mean_size": 0.6, "mean_absolute_difference_in_changes_between_members_as_percent_of_their_mean_size": 5.3}, "r²SCAN-D4 against ωB97M-V": {"on_each_member's_sign": {"agree": 3, "disagree": 0}, "on_each_pair's_order": {"agree": 3, "disagree": 0}, "mean_difference": 0.0333, "mean_absolute_difference_as_percent_of_the_mean_size": 0.3, "mean_absolute_difference_in_changes_between_members_as_percent_of_their_mean_size": 6.7}, "B2GP-PLYP-D3(BJ) against ωB97M-V": {"on_each_member's_sign": {"agree": 3, "disagree": 0}, "on_each_pair's_order": {"agree": 3, "disagree": 0}, "mean_difference": -0.117, "mean_absolute_difference_as_percent_of_the_mean_size": 1.0, "mean_absolute_difference_in_changes_between_members_as_percent_of_their_mean_size": 14.7}, "CCSD(T) against ωB97M-V": {"on_each_member's_sign": {"agree": 3, "disagree": 0}, "on_each_pair's_order": {"agree": 3, "disagree": 0}, "mean_difference": -0.0167, "mean_absolute_difference_as_percent_of_the_mean_size": 0.3, "mean_absolute_difference_in_changes_between_members_as_percent_of_their_mean_size": 9.3}}}, {"quantity": "the threshold at 0 K of dissociative attachment, with the electron on what remains, in eV", "methods_and_checks": ["A threshold is the least energy that an electron has to bring for the parts at rest, with no barrier or resonance calculated, and a negative one means that the step gives out energy. Single points in PySCF, in a triple-zeta basis with diffuse functions (quadruple zeta for CCSD(T)), on ωB97X-D3(BJ) structures, with a shared spin–orbit shift and, unless the value is vertical, zero-point energy. A member may never have been made. Each ion has the lowest form that any start reached. Other isomers weren't searched for, and may lie lower. Thresholds of attachment aren't checked against measurements."], "members": [{"member": "e⁻ + InCl3 → InCl2⁻ + Cl", "ωB97M-V": 0.38, "PBE0-D3(BJ)": 0.38, "r²SCAN-D4": 0.4, "B2GP-PLYP-D3(BJ)": 0.25, "CCSD(T)": 0.32}, {"member": "e⁻ + InCl2I → InClI⁻ + Cl", "ωB97M-V": 0.36, "PBE0-D3(BJ)": 0.36, "r²SCAN-D4": 0.39, "B2GP-PLYP-D3(BJ)": 0.25, "CCSD(T)": 0.3}, {"member": "e⁻ + InClI2 → InI2⁻ + Cl", "ωB97M-V": 0.35, "PBE0-D3(BJ)": 0.34, "r²SCAN-D4": 0.38, "B2GP-PLYP-D3(BJ)": 0.26, "CCSD(T)": 0.29}], "agreement": {"margin": 0.05, "all methods": {"on_each_member's_sign": {"agree": 3, "disagree": 0}, "on_each_pair's_order": {"agree": 0, "disagree": 0, "too_close_to_tell": 3}}, "PBE0-D3(BJ) against ωB97M-V": {"on_each_member's_sign": {"agree": 3, "disagree": 0}, "on_each_pair's_order": {"agree": 0, "disagree": 0, "too_close_to_tell": 3}, "mean_difference": -0.00333, "mean_absolute_difference_as_percent_of_the_mean_size": 0.9, "mean_absolute_difference_in_changes_between_members_as_percent_of_their_mean_size": null}, "r²SCAN-D4 against ωB97M-V": {"on_each_member's_sign": {"agree": 3, "disagree": 0}, "on_each_pair's_order": {"agree": 0, "disagree": 0, "too_close_to_tell": 3}, "mean_difference": 0.0267, "mean_absolute_difference_as_percent_of_the_mean_size": 7.3, "mean_absolute_difference_in_changes_between_members_as_percent_of_their_mean_size": null}, "B2GP-PLYP-D3(BJ) against ωB97M-V": {"on_each_member's_sign": {"agree": 3, "disagree": 0}, "on_each_pair's_order": {"agree": 0, "disagree": 0, "too_close_to_tell": 3}, "mean_difference": -0.11, "mean_absolute_difference_as_percent_of_the_mean_size": 30.3, "mean_absolute_difference_in_changes_between_members_as_percent_of_their_mean_size": null}, "CCSD(T) against ωB97M-V": {"on_each_member's_sign": {"agree": 3, "disagree": 0}, "on_each_pair's_order": {"agree": 0, "disagree": 0, "too_close_to_tell": 3}, "mean_difference": -0.06, "mean_absolute_difference_as_percent_of_the_mean_size": 16.5, "mean_absolute_difference_in_changes_between_members_as_percent_of_their_mean_size": null}}}]}